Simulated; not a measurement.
{"material": "amorphous SiO₂/largely crystalline HfO₂ with an oxide layer of 75% B and 25% Ti", "family": "dipole layers between amorphous silica and largely crystalline hafnia", "design": {"dopant": "B", "codopant": "Ti", "share": 25}, "added_cations_1e14_per_cm2": {"B": 5.44, "Ti": 1.81}, "method": "Learned potentials made this structure. NEP89 quenched the two films, and PET-MAD relaxed them, and then, with every mass set to 25 u, melted the middle of the stack at 5000 K, held it at 3200 K for 4.5 ps, cooled it to 1400 K in 9 ps and then to 100 K, and relaxed it. r²SCAN at 500 eV (PAW, Γ point, dipole correction) then relaxed it for up to 12 steps, towards 0.12 eV/Å. Atoms tagged 0 stayed where the potentials put them, and those tagged 2 moved as one body. The undoped stacks' and crystalline oxides' values were calculated beforehand in the DFT code, with the same PAW files. A threshold shift is the vacuum step of a blank, which is the same stack with a layer of HfO₂, less this stack's.", "check_against_measurements": "This method missed its check: for six elements, differences between mean shifts were 0.32 V off, where 0.25 was allowed and predicting no change gives 0.44. That supports a large change's direction, and not its size. The other quantities are unchecked. No measured shift was compared for B. Measured with Ti alone, in other stacks: about +0.25 V for 1 nm of its oxide (Maeng et al., Applied Physics Letters 96, 082905, 2010).", "limits": "There is no silicon channel, gate metal or fixed charge, and the layer was put at the interface by hand. The potentials have no explicit long-range electrostatics. PET-MAD's energies favour large dipoles more than r²SCAN's do, so it probably exaggerates differences between layers. The slab's free faces can set its gap. The melt's height is fixed by an assumed volume for each oxide, which the added thickness mostly repeats.", "note": "This is one small glass. Its step scatters from glass to glass by 0.6 to 1.2 V, depending on the layer, so only the mean of many is a prediction. A state's shares are as the DFT code divides it among the atoms, and another division would give other shares.", "zero_of_the_shifts": "The blank only adds HfO₂ to HfO₂, which should shift nothing, yet its vacuum step lies 0.26 ± 0.05 V from that of the stack with no layer, for an unknown cause. So the zero of these shifts is unsure by about that much, and those from the blank were mostly more negative than the measured ones. This layer's mean shift is negative from the blank and positive from the stack with no layer, so the calculation doesn't show which way it moves a threshold.", "threshold_shift_of_all_cells_V": {"mean": -0.088, "standard_error": 0.072, "cells": 128, "mean_from_the_stack_with_no_layer": 0.177}, "r2SCAN": {"vacuum_step_hafnia_less_silica_eV": -0.561, "slab_gap_eV": 3.252, "highest_filled_state_shares": {"Si": 0.01, "O": 0.95, "Hf": 0.02, "B": 0.01, "Ti": 0.0}, "lowest_empty_state_shares": {"Si": 0.0, "O": 0.19, "Hf": 0.03, "B": 0.0, "Ti": 0.77}, "threshold_shift_V": -0.4, "largest_force_left_eV_per_angstrom": 0.101, "dopants": {"B": {"effective_coordination_number": 2.97, "oxygen_bond_angstrom": 1.372, "share_of_its_oxygens_on_Si": 0.19, "share_of_its_oxygens_on_Hf": 0.69}, "Ti": {"effective_coordination_number": 3.64, "oxygen_bond_angstrom": 1.847, "share_of_its_oxygens_on_Si": 0.25, "share_of_its_oxygens_on_Hf": 0.88}}, "Si_O_Si_bridges": 44, "oxygens_on_one_Si": 8, "O_O_bonds": 0}, "structure_from_the_learned_potentials": {"cell_angstrom": [10.5, 10.5, 29.0], "elements": "Si O Si O O Si Si O Si O O O O Si O Si O O O O Si O Si O O Si Si Si O O O O Si O O Si O O O Si O O O Si O Si O O O O O O O Si Si O O O O O O O Si Si Si O Si O O Si O O Hf Hf Hf Hf Hf O O O Hf Hf O Hf Hf O O O O O O Hf O O O O O O Hf Hf O Hf O O O O O O Hf O O O Hf O Hf O Hf Hf O O O O O Hf O Hf O O O O O Hf Hf O Hf Hf O O O O O O O O O O O O O O B B O B O B O B O Ti O Ti O B O", "tags": "111100101001000000000101111000010101001010100010101100110001111111110011222122222111221121121212111112121112121222121121221212121221122121112122111111111111111111111", "positions_angstrom": [[6.823, 4.721, 9.245], [7.323, 4.496, 15.623], [2.687, 1.872, 10.702], [1.615, 9.55, 12.793], [0.617, 8.298, 5.913], [5.634, 7.336, 8.593], [6.934, 3.192, 14.732], [6.863, 6.361, 9.043], [0.168, 9.159, 12.154], [8.092, 10.269, 7.989], [0.619, 5.64, 6.049], [5.08, 8.084, 9.914], [3.835, 1.949, 5.423], [0.667, 4.243, 6.879], [4.625, 6.351, 7.767], [8.202, 0.136, 6.395], [4.425, 3.103, 7.664], [7.179, 9.641, 5.583], [0.771, 4.534, 8.477], [8.822, 2.155, 8.623], [4.677, 1.736, 8.502], [5.268, 4.345, 9.689], [8.435, 2.931, 7.256], [2.658, 9.014, 9.812], [7.324, 3.65, 13.191], [3.841, 4.647, 10.453], [2.945, 10.483, 12.842], [1.352, 7.004, 6.509], [7.817, 1.752, 6.272], [5.42, 7.312, 5.421], [9.778, 3.491, 6.556], [0.22, 9.224, 10.537], [3.579, 0.453, 6.066], [9.581, 10.258, 12.613], [2.006, 3.444, 6.446], [3.862, 8.606, 10.832], [9.753, 10.49, 5.914], [1.272, 7.04, 8.142], [3.668, 7.406, 11.912], [5.799, 8.831, 5.988], [4.062, 9.886, 11.824], [2.869, 7.014, 5.96], [2.651, 1.497, 12.284], [7.788, 0.97, 9.038], [6.238, 1.427, 8.826], [0.658, 9.84, 6.411], [7.72, 4.236, 10.525], [2.009, 0.063, 5.856], [1.542, 5.638, 12.859], [0.725, 9.852, 8.02], [8.106, 0.406, 10.491], [7.183, 0.7, 12.901], [3.978, 0.544, 7.644], [3.627, 3.347, 6.268], [0.2, 6.064, 12.08], [1.554, 0.968, 9.955], [5.976, 8.555, 7.58], [4.214, 4.76, 5.67], [7.401, 4.099, 7.779], [9.475, 5.017, 12.31], [10.284, 7.606, 12.666], [4.085, 1.564, 9.981], [8.378, 3.838, 11.985], [1.374, 5.853, 9.234], [8.514, 0.828, 11.993], [4.325, 5.154, 11.917], [1.306, 9.892, 9.528], [0.458, 6.213, 10.5], [4.566, 9.791, 5.505], [4.319, 6.324, 6.165], [2.697, 3.484, 10.625], [2.933, 5.739, 9.666], [6.807, 4.452, 22.047], [9.395, 2.698, 23.146], [4.144, 9.701, 23.138], [2.572, 0.659, 18.301], [9.397, 9.698, 23.143], [8.248, 0.952, 23.571], [5.398, 6.199, 21.562], [2.676, 6.201, 21.758], [1.561, 4.452, 22.049], [5.227, 6.05, 19.425], [4.146, 1.113, 19.517], [5.106, 10.041, 16.3], [9.394, 6.197, 23.145], [5.438, 4.454, 23.522], [9.78, 0.477, 16.186], [1.564, 4.491, 19.86], [0.188, 7.954, 23.512], [9.587, 1.402, 19.131], [6.674, 0.961, 19.991], [1.561, 7.952, 22.042], [9.582, 3.083, 17.28], [8.246, 4.452, 23.573], [10.414, 8.74, 15.71], [0.187, 4.447, 23.519], [7.064, 2.985, 18.055], [1.431, 0.53, 19.905], [8.093, 4.615, 17.426], [8.282, 1.272, 17.288], [2.951, 6.247, 15.968], [6.81, 7.946, 22.043], [6.152, 8.579, 17.09], [2.674, 2.704, 21.762], [3.744, 6.539, 18.235], [7.636, 1.942, 15.471], [6.257, 7.997, 19.78], [0.149, 2.694, 21.563], [5.6, 2.641, 19.428], [7.928, 6.197, 21.752], [3.867, 3.946, 19.17], [5.395, 2.71, 21.562], [6.811, 0.951, 22.044], [2.674, 9.702, 21.75], [10.34, 9.691, 19.434], [5.437, 0.953, 23.51], [5.449, 9.978, 19.33], [1.816, 5.173, 14.757], [8.248, 7.944, 23.571], [9.344, 7.74, 19.406], [7.923, 2.703, 21.757], [2.997, 7.955, 23.569], [8.525, 9.778, 18.225], [4.144, 2.703, 23.148], [1.27, 8.091, 19.95], [1.558, 0.951, 22.044], [6.674, 8.878, 12.659], [2.997, 0.95, 23.569], [6.076, 10.039, 14.618], [0.146, 9.702, 21.558], [5.438, 7.952, 23.515], [9.388, 7.185, 15.093], [7.694, 7.886, 18.135], [2.997, 4.455, 23.579], [4.146, 6.202, 23.148], [0.335, 6.362, 19.415], [5.397, 9.697, 21.555], [2.377, 3.292, 14.905], [1.418, 6.262, 17.753], [6.178, 0.569, 17.587], [0.153, 6.197, 21.565], [9.503, 4.73, 19.121], [0.188, 0.946, 23.517], [7.92, 9.699, 21.761], [7.702, 7.324, 14.105], [1.861, 2.738, 18.409], [3.469, 0.26, 14.344], [6.304, 4.434, 20.04], [10.47, 5.562, 15.081], [5.297, 2.852, 14.676], [2.719, 6.383, 17.33], [0.009, 9.894, 16.447], [6.721, 5.99, 18.151], [6.695, 7.634, 13.258], [0.887, 9.929, 17.593], [2.514, 3.744, 19.136], [3.723, 1.355, 16.615], [6.642, 10.042, 13.398], [8.765, 6.679, 16.893], [10.38, 3.015, 18.933], [3.878, 9.599, 18.014], [3.694, 2.092, 14.965], [9.084, 2.354, 11.907], [4.598, 6.454, 12.262], [5.749, 6.683, 12.948]]}, "structure_after_r2SCAN": {"cell_angstrom": [10.5, 10.5, 29.0], "elements": "Si O Si O O Si Si O Si O O O O Si O Si O O O O Si O Si O O Si Si Si O O O O Si O O Si O O O Si O O O Si O Si O O O O O O O Si Si O O O O O O O Si Si Si O Si O O Si O O Hf Hf Hf Hf Hf O O O Hf Hf O Hf Hf O O O O O O Hf O O O O O O Hf Hf O Hf O O O O O O Hf O O O Hf O Hf O Hf Hf O O O O O Hf O Hf O O O O O Hf Hf O Hf Hf O O O O O O O O O O O O O O B B O B O B O B O Ti O Ti O B O", "tags": "111100101001000000000101111000010101001010100010101100110001111111110011222122222111221121121212111112121112121222121121221212121221122121112122111111111111111111111", "positions_angstrom": [[6.778, 4.723, 9.216], [6.772, 4.793, 15.455], [2.681, 1.88, 10.704], [1.486, 9.55, 12.735], [0.617, 8.298, 5.913], [5.634, 7.336, 8.593], [6.453, 3.476, 14.562], [6.863, 6.361, 9.043], [0.018, 9.227, 12.112], [8.092, 10.269, 7.989], [0.619, 5.64, 6.049], [5.028, 8.075, 9.902], [3.835, 1.949, 5.423], [0.667, 4.243, 6.879], [4.625, 6.351, 7.767], [8.202, 0.136, 6.395], [4.425, 3.103, 7.664], [7.179, 9.641, 5.583], [0.771, 4.534, 8.477], [8.822, 2.155, 8.623], [4.677, 1.736, 8.502], [5.214, 4.388, 9.67], [8.435, 2.931, 7.256], [2.593, 9.004, 9.8], [7.024, 3.83, 13.058], [3.792, 4.664, 10.45], [2.819, 10.456, 12.822], [1.352, 7.004, 6.509], [7.817, 1.752, 6.272], [5.42, 7.312, 5.421], [9.778, 3.491, 6.556], [0.118, 9.3, 10.5], [3.579, 0.453, 6.066], [9.489, 10.354, 12.616], [2.006, 3.444, 6.446], [3.797, 8.599, 10.812], [9.753, 10.49, 5.914], [1.272, 7.04, 8.142], [3.559, 7.409, 11.882], [5.799, 8.831, 5.988], [3.951, 9.889, 11.81], [2.869, 7.014, 5.96], [2.617, 1.51, 12.3], [7.788, 0.97, 9.038], [6.238, 1.427, 8.826], [0.658, 9.84, 6.411], [7.662, 4.203, 10.461], [2.009, 0.063, 5.856], [1.339, 5.761, 12.796], [0.725, 9.852, 8.02], [8.084, 0.46, 10.506], [7.035, 0.767, 12.859], [3.978, 0.544, 7.644], [3.627, 3.347, 6.268], [-0.007, 6.162, 12.015], [1.55, 0.974, 9.965], [5.976, 8.555, 7.58], [4.214, 4.76, 5.67], [7.401, 4.099, 7.779], [9.274, 5.122, 12.262], [10.072, 7.697, 12.572], [4.081, 1.571, 9.985], [8.207, 3.916, 11.975], [1.315, 5.867, 9.242], [8.398, 0.91, 12.024], [4.248, 5.168, 11.916], [1.264, 9.91, 9.531], [0.319, 6.25, 10.44], [4.566, 9.791, 5.505], [4.319, 6.324, 6.165], [2.671, 3.484, 10.624], [2.864, 5.755, 9.693], [6.189, 4.81, 21.834], [8.776, 3.057, 22.932], [3.526, 10.06, 22.925], [2.011, 1.015, 18.071], [8.778, 10.057, 22.93], [7.629, 1.311, 23.358], [4.78, 6.558, 21.349], [2.058, 6.559, 21.545], [0.942, 4.81, 21.836], [4.668, 6.424, 19.227], [3.558, 1.459, 19.295], [4.604, 10.254, 16.082], [8.775, 6.556, 22.932], [4.82, 4.813, 23.309], [9.213, 0.742, 15.974], [0.974, 4.84, 19.641], [-0.43, 8.312, 23.298], [8.965, 1.704, 18.963], [6.063, 1.32, 19.779], [0.942, 8.31, 21.829], [9.016, 3.383, 17.119], [7.628, 4.81, 23.36], [10.056, 9.046, 15.52], [-0.431, 4.806, 23.306], [6.477, 3.269, 17.873], [0.858, 0.896, 19.684], [7.503, 4.892, 17.279], [7.715, 1.542, 17.114], [2.487, 6.37, 15.902], [6.191, 8.305, 21.83], [5.575, 8.789, 16.911], [2.055, 3.062, 21.548], [3.127, 6.938, 18.14], [7.09, 2.222, 15.325], [5.699, 8.337, 19.582], [-0.469, 3.052, 21.35], [4.983, 2.999, 19.231], [7.31, 6.556, 21.538], [3.264, 4.29, 18.923], [4.777, 3.068, 21.349], [6.193, 1.31, 21.83], [2.055, 10.061, 21.537], [9.771, 10.032, 19.243], [4.818, 1.312, 23.297], [4.863, 10.325, 19.122], [1.443, 5.248, 14.679], [7.629, 8.303, 23.358], [8.718, 8.082, 19.305], [7.305, 3.062, 21.544], [2.379, 8.314, 23.356], [7.988, 10.06, 17.994], [3.526, 3.062, 22.935], [0.66, 8.43, 19.726], [0.94, 1.31, 21.831], [6.459, 8.966, 12.587], [2.379, 1.308, 23.356], [5.781, 10.161, 14.507], [-0.472, 10.061, 21.345], [4.82, 8.31, 23.301], [9.148, 7.366, 15.095], [7.146, 8.179, 17.951], [2.378, 4.813, 23.366], [3.528, 6.56, 22.934], [-0.306, 6.705, 19.213], [4.778, 10.056, 21.342], [1.853, 3.329, 14.664], [0.819, 6.651, 17.556], [5.656, 0.81, 17.374], [-0.465, 6.555, 21.352], [8.895, 5.009, 18.987], [-0.431, 1.305, 23.304], [7.302, 10.057, 21.548], [7.511, 7.514, 14.092], [1.27, 3.09, 18.178], [3.216, 0.247, 14.355], [5.711, 4.788, 19.821], [10.114, 5.675, 14.974], [4.82, 3.14, 14.403], [2.148, 6.689, 17.216], [-0.487, 10.214, 16.245], [6.156, 6.312, 17.93], [6.514, 7.747, 13.219], [0.349, 10.299, 17.406], [1.914, 4.094, 18.912], [3.242, 1.704, 16.399], [6.426, 10.134, 13.335], [8.368, 6.931, 16.839], [9.785, 3.316, 18.777], [3.32, 9.948, 17.791], [3.268, 2.263, 14.705], [8.933, 2.446, 12.007], [4.492, 6.47, 12.256], [5.63, 6.734, 12.94]]}, "run_times": ["melt and quench of 2 cells with the learned potential PET-MAD, 64 runs (165 atoms): 2,406 to 5,073 s each on 4 vCPUs (AMD EPYC, Intel Xeon).", "r²SCAN relaxation, 128 runs (165 atoms): 118 to 1,093 s each on 16 vCPUs (AMD EPYC, Intel Xeon).", "HSE06 single point, 4 runs (165 atoms): 463 to 652 s each on 16 vCPUs (AMD EPYC, Intel Xeon)."]}